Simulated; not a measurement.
{"formula": "Pb2P2S6", "space_group": "P2_1/c", "property": "refractive index and optical absorption", "method": {"name": "r²SCAN with spin–orbit coupling, by independent particles, with the shift that would give HSE06's gap without the coupling, and without excitons, local fields or phonons", "program": "dft", "known_error": "In our tests it missed 15 measured gaps of compounds of Tl, Pb or Bi by 0.4 eV on average, mostly too low, and eight refractive indices were 4% too high."}, "notes": ["Each transition is smeared by 0.1 eV, which limits how well an onset is placed.", "The remaining notes are on the crystal's structure and ground state.", "The gap in r²SCAN is typically 20 to 30% too narrow, by our tests.", "With spin–orbit coupling a gap in r²SCAN is usually too narrow, so it needn't be nearer the real one than the gap without."], "values": {"refractive_index_at_long_wavelengths": 2.73, "electronic_permittivity": 7.47, "refractive_index_at_589_nm": 3.01, "refractive_index_at_589_nm_by_polarisation": {"along b": 2.98, "at 20° from a": 2.99, "at 14° from c": 3.05}, "birefringence_at_long_wavelengths": 0.067, "birefringence_at_589_nm": 0.069, "abbe_number": 6.8, "onset_of_direct_absorption_at_1_per_μm_eV": 2.83, "onset_above_band_gap_eV": 0.17, "onset_of_direct_absorption_at_10_per_μm_eV": 2.96, "direct_absorption_at_589_nm_per_μm": 0, "efficiency_of_an_ideal_solar_cell_0.5_μm_thick_by_direct_absorption_percent": 6.2}, "structure": {"cell": {"a": 6.721, "b": 7.549, "c": 11.405, "beta": 124.42}, "sites": [["Pb", "4e", 0.2159, 0.1212, 0.2509], ["P", "4e", 0.1287, 0.6084, 0.0657], ["S", "4e", 0.0888, 0.1997, 0.9402], ["S", "4e", 0.278, 0.6905, 0.9625], ["S", "4e", 0.3665, 0.5034, 0.2598]], "relaxed_in": "r²SCAN", "starting_structure": "a calculated one from the Materials Project"}, "ground_state": {"method": "r²SCAN", "program": "dft", "energy_above_hull_meV_per_atom": 0, "magnetic_order": "none"}, "notes_on_the_results": {"notes": ["Every transition is moved up by 0.47 eV, which without the coupling would make the least direct gap 3.16 eV, as in HSE06. The coupling narrows r²SCAN's least direct gap by 0.33 eV, to 2.36 eV, which the shift makes 2.83 eV. It narrows r²SCAN's band gap by 0.33 eV, and the same change turns the 2.99 eV in HSE06 into 2.66 eV.", "The polarisations' onsets lie close together: their spread, from where one reaches 1 per μm to where all do, is 0.02 eV.", "Up to 10 eV, the mean ε₂, smoothed by 0.1 eV, has peaks of 10 at 4.9 eV and 5.6 at 8.5 eV.", "Sunlight (AM1.5G) offers 4.4 mA/cm² above the band gap of 2.66 eV, of which a film 500 nm thick on a mirror, with no reflection at its front, absorbs 2.8 by direct transitions. With only the radiative loss of a perfect absorber with that gap, a film's efficiency would be 6.2%.", "Without the coupling, by the same functional and shift, absorption would reach 1 per μm at 3.16 eV, which is 0.17 eV above its band gap of 2.99 eV; the spread between polarisations would be 0.12 eV; the index at 589 nm would be 2.86; the Abbe number would be 10.5; a film's efficiency would be 2.7%."]}, "run_times": {"this_property": ["r²SCAN single point (20 atoms, 24 k-points): 24 s on 4 vCPUs (Intel Xeon).", "r²SCAN single point (20 atoms, 90 k-points): 12 s on 16 vCPUs (Intel Xeon).", "HSE06 single point with band energies (20 atoms, 24 k-points, bands at 11 k-points): 14 s on 32 vCPUs (AMD EPYC).", "r²SCAN+SOC single point with band energies (20 atoms, 24 k-points, with a search for the band edges over many further k-points): 62 s on 16 vCPUs (Intel Xeon).", "r²SCAN+SOC single point with independent-particle optics (20 atoms, 60 k-points, 480-point k-mesh for the optics, 324 bands): 14 min on 16 vCPUs (Intel Xeon).", "r²SCAN single point with independent-particle optics (20 atoms, 60 k-points, 480-point k-mesh for the optics, 162 bands): 71 s on 16 vCPUs (Intel Xeon).", "r²SCAN single point with independent-particle optics (20 atoms, 36 k-points, 18-point k-mesh for the optics, 162 bands, k·p interpolation between the k-points): 3.2 min on 4 vCPUs (Intel Xeon).", "Together these used 4.7 vCPU-hours."]}}